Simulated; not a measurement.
{"formula": "C13H16ClN3O2S", "space_group": "P-1", "property": "relaxed structure and formation energy", "method": {"name": "r²SCAN+rVV10", "program": "dft", "known_error": "On molecular and organic crystals with hydrogen in our tests, none with a Hubbard U, it put 14 formation energies 0.1 eV per atom below their measured enthalpies, and made volumes 5% too small, on average. Its competing phases and elements may have used any of our builds. Put on one zero, their energies agreed within 0.13 meV per atom in nine of ten, but about one magnetic run in fifty ended in another state."}, "notes": ["DFT took every step of the relaxation. No distortion of lower symmetry was looked for, except any that an order of spins or orbitals brings, so the crystal may be unstable against one.", "The hull is built from a list of measured and predicted phases of these elements, in the same method. Most of those were relaxed by a learned potential and then loosely by DFT, which in a few left the potential's cell as it was.", "The formation energy leaves out zero-point energy, which matters with so much hydrogen, and in our tests those of compounds rich in N–H bonds lay 0.06 to 0.19 eV per atom below their measured enthalpies.", "The cohesive energy is relative to free atoms, and not to free molecules.", "An organic compound can lie far above the hull and still keep, since its bonds change only over high barriers.", "The groups are judged by their atoms' distances, and leave out bonds to metals.", "A label such as C1 counts that element's sites, in the structure's order.", "The formation energy is relative to graphite, H₂ molecules, O₂ molecules, N₂ molecules, orthorhombic S₈ and Cl₂ molecules.", "Our list of phases has no other structure of this formula, so none was compared.", "In a crystal of molecules, the gap in r²SCAN+rVV10 was typically 35 to 45% narrower than by G₀W₀ in our tests."], "values": {"formation_energy_eV_per_atom": -0.214, "energy_above_hull_meV_per_atom": 197, "cohesive_energy_eV_per_atom": 4.72, "band_gap_eV": 3.32, "gap_is_direct": false, "least_direct_gap_eV": 3.39, "density_g_per_cm3": 1.51, "volume_Å3_per_atom": 9.58, "magnetic_order": "none", "covalent_groups_of_non_metals_per_formula_unit": {"C13H14ClN3OS": 1, "H2O": 1}, "dimensions_of_bonding": 0, "is_polar": false, "nearest_neighbours_Å": {"H–O": 0.97, "H–N": 1.02, "C–H": 1.08, "C–O": 1.24, "C–N": 1.33, "C–C": 1.35, "C–S": 1.7, "C–Cl": 1.74}, "neighbours": {"C1": "2 C at 1.39 Å (121° apart) and 1 Cl at 1.74 Å", "C2, C3, C5 and C10": "1 H at 1.08 Å and 2 C at 1.39 to 1.40 Å (C–C–C 119 to 121°)", "C4": "3 H at 1.09 Å and 1 C at 1.49 Å", "C6": "2 C at 1.35 and 1.49 Å and 1 N at 1.40 Å", "C7": "3 H at 1.09 Å and 1 N at 1.45 Å", "C8 and C11": "3 C at 1.35 to 1.52 Å", "C9": "2 N at 1.33 and 1.35 Å (117° apart) and 1 S at 1.70 Å", "C12": "1 O at 1.24 Å, 1 N at 1.34 Å and 1 C at 1.48 Å", "C13": "1 H at 1.09 Å, 1 N at 1.45 Å and 2 C at 1.51 and 1.52 Å", "H1, H4, H5, H7, H8, H9, H10, H12, H13, H14 and H16": "1 C at 1.08 to 1.09 Å", "H2": "1 N at 1.02 Å, facing 1 S at 2.42 Å (N–H···S 163°)", "H3 and H15": "1 N at 1.02 to 1.03 Å, facing 1 O at 1.79 to 1.83 Å (N–H···O 165 to 170°)", "H6": "1 O at 0.98 Å, facing 1 S at 2.31 Å (O–H···S 162°)", "H11": "1 O at 0.97 Å, facing 1 S at 2.72 Å (O–H···S 134°)", "O1": "2 H at 0.97 and 0.98 Å (106° apart)", "O2": "1 C at 1.24 Å", "N1, N2 and N3": "1 H at 1.02 to 1.03 Å and 2 C at 1.33 to 1.45 Å (C–N–C 123 to 124°)", "S": "1 C at 1.70 Å", "Cl": "1 C at 1.74 Å"}, "lowest_mixture_of_other_formulas": [{"formula": "C", "share_of_atoms": 0.361}, {"formula": "(NH4)2S", "space_group": "Fm-3m", "share_of_atoms": 0.306, "formation_energy_eV_per_atom": -0.377, "structure_is_from": "OQMD"}, {"formula": "H2O", "space_group": "R-3", "share_of_atoms": 0.167, "formation_energy_eV_per_atom": -1.067, "structure_is_from": "the Materials Project"}, {"formula": "NH4Cl", "space_group": "P-43m", "share_of_atoms": 0.167, "formation_energy_eV_per_atom": -0.706, "structure_is_from": "the Materials Project"}], "energy_above_that_mixture_meV_per_atom": 197}, "structure": {"cell": {"a": 4.781, "b": 9.366, "c": 15.768, "alpha": 79.22, "beta": 85.88, "gamma": 84.5}, "sites": [["C", "2i", 0.0628, 0.0245, 0.1717], ["C", "2i", 0.0728, 0.8733, 0.7015], ["C", "2i", 0.1042, 0.0308, 0.2571], ["C", "2i", 0.1256, 0.3058, 0.7198], ["C", "2i", 0.1537, 0.8907, 0.8726], ["C", "2i", 0.2257, 0.4545, 0.6965], ["C", "2i", 0.3243, 0.3367, 0.9774], ["C", "2i", 0.2877, 0.785, 0.7452], ["C", "2i", 0.304, 0.6354, 0.5684], ["C", "2i", 0.3284, 0.7964, 0.8304], ["C", "2i", 0.3802, 0.5205, 0.7435], ["C", "2i", 0.4673, 0.4602, 0.8321], ["C", "2i", 0.4734, 0.6702, 0.7059], ["H", "2i", 0.042, 0.8702, 0.6344], ["H", "2i", 0.0437, 0.4726, 0.5791], ["H", "2i", 0.0678, 0.411, 0.8705], ["H", "2i", 0.1042, 0.6878, 0.2729], ["H", "2i", 0.19, 0.3939, 0.0215], ["H", "2i", 0.0771, 0.1301, 0.5202], ["H", "2i", 0.1908, 0.2457, 0.6676], ["H", "2i", 0.2095, 0.246, 0.7796], ["H", "2i", 0.1861, 0.9001, 0.9385], ["H", "2i", 0.2717, 0.9621, 0.291], ["H", "2i", 0.3931, 0.0942, 0.5378], ["H", "2i", 0.2854, 0.2211, 0.9921], ["H", "2i", 0.3103, 0.3265, 0.2764], ["H", "2i", 0.5432, 0.348, 0.9876], ["H", "2i", 0.4131, 0.223, 0.4226], ["H", "2i", 0.501, 0.7309, 0.8634], ["O", "2i", 0.2507, 0.0799, 0.5001], ["O", "2i", 0.2918, 0.5257, 0.1474], ["N", "2i", 0.1597, 0.5255, 0.6136], ["N", "2i", 0.2707, 0.3982, 0.8883], ["N", "2i", 0.4742, 0.6953, 0.612], ["S", "2i", 0.2708, 0.6888, 0.4602], ["Cl", "2i", 0.2818, 0.9064, 0.1184]], "relaxed_in": "r²SCAN+rVV10", "before_relaxation": {"source": "a measured one from the Crystallography Open Database", "space_group": "P-1", "cell": {"a": 4.885, "b": 9.709, "c": 16.034, "alpha": 79.51, "beta": 84.79, "gamma": 82.83}, "sites": [["C", "2i", 0.0499, 0.0322, 0.169], ["C", "2i", 0.0593, 0.8581, 0.7093], ["C", "2i", 0.1045, 0.044, 0.2501], ["C", "2i", 0.1303, 0.3059, 0.7178], ["C", "2i", 0.1663, 0.8865, 0.871], ["C", "2i", 0.2212, 0.4499, 0.6958], ["C", "2i", 0.2715, 0.3456, 0.9734], ["C", "2i", 0.2756, 0.7728, 0.7486], ["C", "2i", 0.2868, 0.6276, 0.5714], ["C", "2i", 0.3285, 0.79, 0.8297], ["C", "2i", 0.3578, 0.5149, 0.7429], ["C", "2i", 0.4306, 0.456, 0.8315], ["C", "2i", 0.4501, 0.6583, 0.7079], ["H", "2i", 0.0236, 0.8495, 0.6546], ["H", "2i", 0.0377, 0.4874, 0.5888], ["H", "2i", 0.0684, 0.4095, 0.8674], ["H", "2i", 0.0681, 0.687, 0.2768], ["H", "2i", 0.1018, 0.3605, 0.0074], ["H", "2i", 0.1269, 0.1372, 0.4936], ["H", "2i", 0.1986, 0.2529, 0.6738], ["H", "2i", 0.2018, 0.259, 0.7707], ["H", "2i", 0.2028, 0.8966, 0.9253], ["H", "2i", 0.2493, 0.987, 0.2771], ["H", "2i", 0.3231, 0.056, 0.5254], ["H", "2i", 0.3276, 0.2463, 0.9781], ["H", "2i", 0.3582, 0.3435, 0.2782], ["H", "2i", 0.4125, 0.3899, 0.993], ["H", "2i", 0.4472, 0.2557, 0.413], ["H", "2i", 0.4762, 0.7352, 0.8565], ["O", "2i", 0.2517, 0.076, 0.4771], ["O", "2i", 0.3358, 0.5391, 0.1463], ["N", "2i", 0.1613, 0.5178, 0.6135], ["N", "2i", 0.23, 0.4059, 0.8855], ["N", "2i", 0.4452, 0.6859, 0.6152], ["S", "2i", 0.2473, 0.6865, 0.4666], ["Cl", "2i", 0.2579, 0.9113, 0.1163]]}}, "measured": ["Measured at an unlisted temperature: a = 4.885 Å, b = 9.709 Å, c = 16.034 Å, α = 79.51°, β = 84.79° and γ = 82.83° (Acta Crystallographica C, 2005; COD 2014721). The relaxed volume is 6.8% smaller. In the measured cell, the relaxed fractional coordinates put the farthest atom 0.72 Å from its measured place."], "notes_on_the_results": {"notes": ["Its volume ends 7% smaller than in the measured structure from which it began. The calculation leaves out thermal and zero-point expansion.", "The strongest bonds, judged by their lengths, form separate C₁₃H₁₄ON₃SCl and H₂O groups, and the shortest contact between those is H–O at 1.79 Å. That joins two of one kind of part, and not parts of different kinds. Between atoms other than H it is O–O at 2.69 Å.", "Started from a learned potential's guess instead, DFT ends with 26 of the 72 atoms over 0.15 Å from the places that are given, by up to 1.13 Å for H, in a cell that is strained by up to 2%. That is 32 meV higher for all 72 atoms together.", "No moments survive from a start with parallel spins.", "The band gap is indirect, from the zone-boundary point k = (0.5, 0, 0) to the zone-boundary point k = (0, 0.5, 0.5). The least direct gap lies at the zone-boundary point k = (0.5, 0.5, 0). Here k is in the reciprocal axes of the conventional cell."]}, "run_times": {"relaxation_and_ground_state": ["The learned potential PET-MAD, first guess at the structure, which DFT may not use (72 atoms): 50 s on 4 vCPUs (Intel Xeon).", "r²SCAN+rVV10 single point, 2 runs (72 atoms, 16 k-points, spin-polarised): 16 to 36 s each on 16 vCPUs.", "r²SCAN+rVV10 relaxation, 6 runs (72 atoms): from 20 s (16 k-points, 2 steps) to 41 s (64 k-points, 2 steps) on 16 vCPUs, summing to 3.1 min.", "r²SCAN+rVV10 single point with band energies, 2 runs (72 atoms, 16 k-points): 31 s (bands at 56 k-points) and 34 s (bands at 58 k-points) on 16 vCPUs.", "Together these used 84 vCPU-minutes."]}}